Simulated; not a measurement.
{"formula": "Ca2YZn6", "space_group": "P6/mmm", "property": "plasma frequency and Fermi velocity", "method": {"name": "r²SCAN", "program": "The DFT code and BoltzTraP2 26.3.1", "known_error": "In our tests on 28 metals, its plasma frequencies missed the measured ones by 13% in the median and were mostly too high, most of all in the magnets Fe and FeSn, at 1.7 and 2.6 times the measured."}, "notes": ["BoltzTraP2 interpolated the bands from 1525 irreducible k-points. The sums over the Fermi surface are at 300 K, without spin–orbit coupling. The plasma frequency is Drude's, unscreened. All electrons are taken to have one mean free path λ, which isn't calculated. Correlations that make electrons heavier are left out."], "structure": {"cell": {"a": 7.666, "c": 3.686}, "sites": [["Ca", "2c", "1/3", "2/3", 0], ["Y", "1a", 0, 0, 0], ["Zn", "6k", 0.3328, 0, 0.5]], "relaxed_in": "r²SCAN", "starting_structure": "a calculated one from the Alexandria database"}, "values": {"plasma_frequency_eV": 5.12, "rms_fermi_velocity_1e5_m_per_s": 5.73, "resistivity_times_mean_free_path_1e-16_ohm_m2": 11.8, "lowest_plasma_frequency_eV": 4.63, "highest_plasma_frequency_eV": 5.99, "resistivity_times_mean_free_path_along_best_axis_1e-16_ohm_m2": 9.99, "resistivity_times_mean_free_path_along_worst_axis_1e-16_ohm_m2": 13.0}, "ground_state": {"method": "r²SCAN", "program": "dft", "energy_above_hull_meV_per_atom": 35, "magnetic_order": "none"}, "notes_on_the_results": {"notes": ["The plasma frequency is 4.63 eV in the ab plane and 5.99 along c, with a root mean square of 5.12. On their own k-mesh, these sums have 0.64 states per eV and atom at the Fermi level.", "The resistivity times λ is 13.0 × 10⁻¹⁶ Ω m² in the ab plane and 9.99 along c, with a harmonic mean of 11.8."]}, "run_times": {"this_property": ["r²SCAN single point with band energies (9 atoms, 275 k-points, bands at 49 k-points): 18 s on 4 vCPUs (AMD EPYC).", "r²SCAN single point with band energies, 8 runs (9 atoms, 275 k-points): from 9 s (bands at 120 k-points) to 30 s (bands at 1,525 k-points) on 16 vCPUs (AMD EPYC), summing to 1.9 min.", "BoltzTraP2, band interpolation and Boltzmann transport, 5 runs (9 atoms, 8 bands): from 10 s (49 irreducible k-points) to 30 s (1,525 irreducible k-points) on 4 vCPUs (Intel Xeon), summing to 78 s.", "Together these used 37 vCPU-minutes."]}}